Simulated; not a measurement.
{"step": "AlH3(N(CH3)3)* → AlH2(N(CH3)3)* + H*", "covered_by": "N(CH3)2*, 5 in the cell, or 3.6 a nm²", "face": "Al₃Ta(110)", "about": "Part of a network of reactions for the thermal atomic layer deposition of Al3Ta on itself. The slab was cut from the crystal at rev-vdW-DF2's lattice (a = 3.846, c = 8.550 Å), and is 8.1 Å thick, with its lowest 57% of atoms held and Al outermost. In rev-vdW-DF2 it had the lowest surface energy of 23 endings of 9 low-index faces that aren't polar, each in its smallest cell, at chemical potentials midway between those of the film's equilibria with its two neighbouring solids. In rev-vdW-DF2's tests of this slab with Cl, CO and an adatom, a finer k-mesh than the energies' moved an energy of adsorption by up to 0.01 eV (0.7%), a wider cell (where the site was the same) by 0.01 eV (0.6%), and more held layers by 0.04 eV (2.3%), where the percentages are of those energies' mean size.", "method": "Plane-wave PAW DFT in our DFT code. rev-vdW-DF2 made the structures and vibrations, from starts that learned potentials proposed, and r²SCAN+rVV10, optB88-vdW and RPBE are single points on those structures. optB88-vdW is close kin to rev-vdW-DF2, so their agreement shows little. RPBE has no dispersion, so it binds large fragments too weakly, to the slab and to each other. A star marks what is adsorbed. Energies are electronic, with no zero-point energy unless they say so. PET-MAD ran with D3 dispersion. The slab is Al66Ta18, with its lowest 48 atoms held, in a cell of 1.40 nm² by 27.5 Å, with a dipole correction. Its k-mesh is 2×2 shifted for structures and 3×3 for energies, which are extrapolated from a Gaussian smearing of 0.2 eV. Each energy had a search for lower electronic states. rev-vdW-DF2's also tested for a magnet, and the other methods have spin only where it found one. In a bond or a structure the slab's atoms are marked (s) and the layer's (l), and z is from the slab's highest atom under the layer alone. Atoms count as bonded within 1.22 times the sum of their covalent radii plus 0.1 Å, and hollows of different stacking aren't told apart. Wavenumbers are with the slab held still, so by the reduced mass the stretch of a bond to one of its atoms is too low, by up to about half where that atom is much the lighter. The layer is held still too, so the stretch of a heavy atom's bond to one of its light atoms can be several times too low. The layer's copies are spectators, and whatever the equation names is added to them. Every structure has that same count, which stay whole on the slab but are arranged anew, and its energy is taken against the layer alone, as its own search arranged it, which needn't be the lowest way. What is added can squeeze the spectators into the rest of a small cell, which can cost more than on a wide face at this coverage. Only a metal atom that is added, bare or in a complex, may bond to spectators, and not if one of its ligands is their like. Any other bond to one counts as another species, and so as another step. Whether such a layer would form, or last at a process's temperature, isn't tested here. Each reactant and product is at its lowest found, in a cell of its own with the whole layer. But AlH3(N(CH3)3)* was sought by landing the free molecule, so a lower form may lie behind a barrier. A path may pass through such a form, and the values still count from the given one.", "the_layer_alone_in_rev-vdW-DF2": {"copies_by_their_bonds": {"N to 2 Al": 5}}, "search": "The learned potential PET-MAD began 18 scans and 40 guesses with the bonds half made, tried tops in 64 further arrangements of the spectators, and refined the lowest. DFT tried 3 of its lowest paths, and a lower one may exist. Moves between sites, of the spectators too, are taken to be faster than the step.", "known_errors": ["Against 15 barriers of small molecules on Ru, Rh, Ir and NiAl, derived from measurements (three are those of functionals that match molecular beams, one of them RPBE), the mean absolute error was 0.41 eV (46% of the mean size) in rev-vdW-DF2, 0.50 (55%) in r²SCAN+rVV10, 0.35 (39%) in optB88-vdW and 0.16 (18%) in RPBE. On average rev-vdW-DF2 put the 7 from the gas 0.56 eV (77%) too low, the 5 splittings on the surface 0.29 eV (31%) too low and the 3 recombinations 0.28 eV (22%) too high. In rev-vdW-DF2, 29 differences between them of over 0.2 eV (0.87 on average) were 58% off, and 86% had the right sign. So rev-vdW-DF2 missed our pass mark (0.2 eV and 25%, with differences under 50% off and 85% right in sign). RPBE met it. Trends between faces are barely tested. No measured case had a halogen, a precursor or a large ligand, or was on Mo or a silicide.", "In all 26 whole reactions that were checked against tabulated enthalpies (of metal halides, carbonyls and RuO₄), all four methods put the way from the gaseous precursor to the film too far uphill, by a mean 1.6 to 1.9 eV a molecule (47% to 57% of the mean size). Their spread doesn't show this error, and how it's shared among the steps is unknown.", "That check is of clean faces. Among spectators only two values were checked, water's binding among O on Ru and CO's barrier to burning among O on Rh (with 0.44 of a layer, against the measured 0.5), and the mean absolute error was 0.18 eV (20% of the mean size) in rev-vdW-DF2, 0.33 (37%) in r²SCAN+rVV10, 0.18 (21%) in optB88-vdW and 0.27 (30%) in RPBE. These are too few for a pass.", "A lower arrangement may exist. A fragment that is no step's reactant has seldom had such a start.", "Of 161 random states and tops on covered faces, a search twice as long from another seed found one lower by over 0.1 eV for 29 (18%), by 1.12 eV at most, and only a higher one for 25. It found one for 1 of the 2 that had none.", "In 14 random cases with no spin in the narrower cells, VASP's r²SCAN+rVV10 gave the saddles' heights over their two ends within 0.008 eV of this program's on average (1.0% of their mean size), and 0.04 eV at worst."], "outcome": "On the lowest proposed path DFT couldn't converge this step's saddle, so the barrier is only an estimate, which may be too high or too low. The top is no stationary point: DFT relaxed it with its reacting coordinates held where PET-MAD's path was highest, and with springs on any other bond within the adsorbate that was about to part. ", "top_above_the_reactants_eV": {"clean": {"rev-vdW-DF2": 0.12, "r²SCAN+rVV10": 0.12, "optB88-vdW": 0.13, "RPBE": 0.14}}, "top_above_the_free_molecule_eV": {"clean": {"rev-vdW-DF2": -1.48, "r²SCAN+rVV10": -1.71, "optB88-vdW": -1.4, "RPBE": -0.62}}, "in_rev-vdW-DF2": {"apart": {"AlH3(N(CH3)3)*": "it lies clear of the slab", "H*": "H to 1 Al and 1 Ta"}, "at_the_top": {"bonds_to_the_slab_Å": {"Al1–Ta(s)": [2.81], "Al1–Al(s)": [2.82, 2.83, 2.84, 2.99], "H15–Al(s)": [1.76], "H16–Al(s)": [1.79], "H17–Al(s)": [1.64]}, "own_bonds_Å": {"Al1–N6": 2.21, "C2–N6": 1.48, "N6–C7": 1.48, "N6–C11": 1.48, "Al1–H15": 1.89, "Al1–H16": 1.83}, "bader_charge_e": -0.65, "bader_charges_e": {"Al1": 1.75, "C2": 0.29, "N6": -1.08, "C7": 0.3, "C11": 0.27}, "work_function_eV": {"the_layer_alone": 3.1, "with_it": 2.83}, "to_the_nearest_spectators_Å": ["Al1–N(l) 2.01", "H17–H(l) 1.96", "H13–H(l) 2.07"], "structure_Å": "Al1 0.00 0.00 1.35; C2 0.07 -1.67 3.96; H3 -0.92 -1.28 4.19; H4 -0.03 -2.53 3.30; H5 0.57 -1.98 4.90; N6 0.88 -0.63 3.29; C7 0.96 0.54 4.20; H8 1.45 0.24 5.14; H9 1.56 1.33 3.72; H10 -0.04 0.91 4.41; C11 2.26 -1.13 3.10; H12 2.77 -1.20 4.07; H13 2.81 -0.44 2.44; H14 2.23 -2.12 2.62; H15 1.37 1.29 1.52; H16 -1.29 -1.27 1.60; H17 0.62 -2.31 1.32; Ta(s) -0.04 -0.05 -1.46; Al(s) 1.37 -2.21 -0.13; Al(s) -1.44 2.02 -0.03; Al(s) -1.38 -2.07 -0.01; Al(s) 1.37 2.01 -0.09; N(l) -1.18 1.52 1.95; H(l) 0.06 -4.15 1.63; H(l) 4.15 1.10 2.80"}}, "notes": ["AlH3(N(CH3)3)* is bound differently on the clean face (Al to 4 Al and 1 Ta; H to 1 Al (×3)), so the two faces' values are of unlike states.", "On the clean face, the saddle's mode hardly changes the reacting Al–H distance, so it's mainly another motion, such as a turn, a slide or an approach to the slab.", "Where a top lies below the reactants or the products, the barrier is only the rise to the higher of those.", "In RPBE the reactant lies above the free molecule at this structure, so barriers and rates from that state mean little there."], "doubts": ["The barrier to getting through the layer from the gas has no estimate here, and may be what limits this step.", "Some of these results are doubtful; see the notes after them."], "notes_on_the_results": {"doubts": ["In rev-vdW-DF2 2 of 4 starts of AlH3(N(CH3)3)* didn't stay as they were. The lowest of those became AlH3* + N(CH3)3*, 0.25 eV below the given state, which may be short-lived."]}, "run_times": ["a search for a fragment's layers with the learned potential PET-MAD (174 atoms): 5,022 s on 16 vCPUs (AMD EPYC).", "anneals by molecular dynamics, and relaxations with a learned potential, and not DFT (129 atoms): 74 s on one shared H100.", "relaxations with a learned potential, and not DFT (129 atoms): 1 s on one shared H100.", "rev-vdW-DF2 relaxation of a slab in our DFT code, 5 runs (129 atoms): 98 to 174 s each on 16 vCPUs (AMD EPYC).", "rev-vdW-DF2 single point on a slab in our DFT code, with a search for lower electronic states, 4 runs (129 to 146 atoms): 45 to 533 s each on 16 vCPUs (AMD EPYC, Intel Xeon).", "a search for a fragment's poses with the learned potential PET-MAD (101 atoms): 1,610 s on 16 vCPUs (AMD EPYC).", "a search for a step's saddles with the learned potential PET-MAD, 2 runs (101 to 146 atoms): 925 to 2,276 s each on 16 vCPUs (AMD EPYC).", "a search for a fragment's poses among spectators with the learned potential PET-MAD (146 atoms): 1,518 s on 16 vCPUs (AMD EPYC).", "rev-vdW-DF2 search for a saddle and its ends in our DFT code, with the learned potential PET-MAD choosing the steps (146 atoms): 1,074 s on 16 vCPUs (AMD EPYC).", "r²SCAN+rVV10 single point on a slab in our DFT code, with a search for lower electronic states, 2 runs (129 to 146 atoms): 203 to 422 s each on 16 vCPUs (AMD EPYC, Intel Xeon).", "optB88-vdW single point on a slab in our DFT code, with a search for lower electronic states, 2 runs (129 to 146 atoms): 61 to 83 s each on 16 vCPUs (AMD EPYC).", "RPBE single point on a slab in our DFT code, with a search for lower electronic states, 2 runs (129 to 146 atoms): 44 to 75 s each on 16 vCPUs (AMD EPYC).", "rev-vdW-DF2 force constants of an adsorbate by finite differences in our DFT code, 3 runs (146 atoms): 410 to 1,460 s each on 16 vCPUs (AMD EPYC, Intel Xeon)."]}